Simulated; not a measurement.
{"property": "adsorption energy", "adsorbate": "Hf(MeCp)2Me(OMe)", "adsorbate_name": "methoxo(methyl)bis(methylcyclopentadienyl)hafnium", "adsorbate_formula": "C14H20HfO", "surface": "amorphous SiO₂ with 4.1 OH per nm²", "series": ["Adsorption of compounds of Hf on amorphous SiO₂ with 4.1 OH per nm², changing the ligands", "Adsorption of Hf(MeCp)2Me(OMe) on hydroxylated amorphous oxides, changing the oxide", "Adsorption of Hf(MeCp)2Me(OMe) on the metals, nitrides and oxides that meet in selective deposition, changing the surface", "Adsorption of Hf(MeCp)2Me(OMe) on amorphous SiO₂, changing how the surface is ended"], "definition": "The energy of the slab with one adsorbate, less those of the relaxed clean slab and the free adsorbate, so that a negative one means binding. It has no zero-point, thermal or spin–orbit term.", "method": "Plane-wave PAW DFT, with a dipole correction and Gaussian smearing of 0.01 eV, extrapolated to none. r²SCAN+rVV10 relaxed the slabs at a cutoff of 570 eV with the Γ point. rev-vdW-DF2, RPBE-D3, HSE06-D3 and ωB97M-V are self-consistent single points on those structures, at 510 eV (570 for ωB97M-V). D3 is the dftd3 library's, with zero damping for RPBE and Becke–Johnson damping for HSE06. The free adsorbate is in a box, at Γ, relaxed from a conformer that the learned potential OrbMol chose. The DFT code's cutoffs are the middle of a smooth edge, and its single points have its search for lower electronic states. The slab's runs have no spin, and that with the adsorbate was tested for a magnetic state.", "slab": "The slab was cut from a glass that the learned potential PET-MAD-S 1.6 quenched from the melt, and that r²SCAN+rVV10 relaxed to zero stress. Its lower part is held, and the cut bonds there are capped with H or OH. That potential chose which silanols to condense, and annealed the top, and r²SCAN+rVV10 then chose among several forms. Its cell has 60 O, 29 Si and 12 H, and one adsorbate on one side, which is 0.69 per nm².", "search": "The learned potential PET-MAD with D3 and another learned potential proposed poses from 240 starts and 48 further moves. DFT took a few steps in 14 trials, and went on to relax 4. The search was for the whole molecule, and didn't look for its reactions, whose products may lie much lower. A further search with PET-MAD, from 80 more starts, let the molecule's ligands slip on its metal, and DFT's trials include its best whole poses. Starts were put in contact, so a barrier may lie between the gas and a structure here.", "known_errors": "Against 14 measured energies of small molecules on hydroxylated silica, r²SCAN+rVV10 failed our check. It missed them by 0.51 eV on average (95% of their mean), mostly binding too strongly, and changes between like cases by 0.30 eV (326%). The other methods' errors in the energies were 83% in rev-vdW-DF2, 78% in RPBE-D3, 101% in HSE06-D3 and 93% in ωB97M-V. All but one of those cases set a powder against the best site of a small patch of glass, which has deep hollows and strained Si. They leave out additions across a Si–O bond, by a rule made after the first results. On quartz, the one crystal, r²SCAN+rVV10's error was 5%. None of those adsorbates had Hf. In 76 adsorptions of molecules on silicon and, less often, its oxide and nitride, mostly weak ones, the mean differences from our values corrected to CCSD(T) were 8% (0.05 eV) for r²SCAN+rVV10, 10% for rev-vdW-DF2, 12% for ωB97M-V, 15% for RPBE-D3 and 17% for HSE06-D3. In 70 random cases, two searches that were at least as thorough as this one differed by over 0.05 eV in five (by up to 1.2 eV, or about 50%), and in a sixth only one of them found a minimum with the molecule whole. So a lower structure is missed in a few per cent or more. In 25 cases, 1.3 to 2 times the area moved the energy by 0.02 eV on average (1%), and 0.19 at most. In 27 cases on nine crystalline faces, a slab half as thick again moved it by 0.01 eV on average (1%) and 0.08 at most, but on rutile TiO₂(110) the thickness moved it by up to 0.3 eV (12%). ", "notes": ["This is one patch of 1.5 nm² of one glass, whose sites differ from each other and from other patches'. It has strained small rings, and hollows about 5 Å deep.", "The energies here count from a higher, metastable form."], "adsorption_energy_eV": {"r²SCAN+rVV10": -1.51, "rev-vdW-DF2": -1.32, "RPBE-D3": -1.34, "HSE06-D3": -1.61, "ωB97M-V": -1.59}, "agreement": "The 5 functionals agree on the sign. They span 0.29 eV, or 19% of r²SCAN+rVV10's value.", "log10_of_the_desorption_rate_per_s": {"about": "Only an estimate, which takes the binding energy for the barrier. Its prefactor of 1e16 per second is assumed, and could be off by two or three powers of ten. Each 0.1 eV of error in the energy is about another, and r²SCAN+rVV10 mostly binds too strongly, so the true rate is probably higher, and may lie outside the range. A reaction may come first.", "150 °C": {"r²SCAN+rVV10": -2, "range_over_the_functionals": [-3, 0]}, "300 °C": {"r²SCAN+rVV10": 3, "range_over_the_functionals": [2, 4]}}, "in_r²SCAN+rVV10": {"geometry": {"about": "A bond here is a distance within 0.4 Å of the sum of two covalent radii, or 0.3 Å with H.", "binding": "No atom of it is within bonding distance of the surface. It accepts 1 hydrogen bond.", "hydrogen_bonds_ang": [{"surface O–H···O": 1.56}], "height_of_its_lowest_C_over_the_outermost_O_ang": -0.83, "its_most_changed_bonds_free_and_adsorbed_ang": {"Hf–O": [[1.931, 2.009]], "Hf–C": [[2.491, 2.532], [2.529, 2.492], [2.521, 2.555], [2.53, 2.496]], "C–O": [[1.388, 1.42]]}, "largest_move_in_the_slab_but_for_H_ang": {"O": 0.24}, "shortest_distance_to_its_periodic_images_ang": 4.45}, "parts_of_the_energy_eV": {"straining_the_slab": 0.45, "straining_the_adsorbate": 0.12, "between_its_periodic_images_without_the_slab": -0.01, "joining_the_two_in_those_shapes": -2.07}, "rVV10's_term_within_the_whole_eV": -0.79, "bader_charges_e": {"net_on_the_adsorbate's_atoms": 0.1, "at_its_closest_bonds_before_and_after": {"surface H (which had bonds to 1 O)": [0.63, 0.66], "adsorbate O (which had bonds to 1 C and 1 Hf)": [-1.24, -1.22]}}, "dipole_of_the_free_adsorbate_debye": 1.68, "shift_of_the_vacuum_level_on_adsorption_eV": -0.42, "other_relaxed_structures": [{"binding": "No atom of it is within bonding distance of the surface, and it has no ordinary hydrogen bond.", "energy_from_the_same_zero_eV": -1.11}], "structure": {"about": "In Å, from the slab's nearest atom, with z along the outward normal.", "cell_ang": [[12.048, 0.0, 0.0], [-0.184, 12.041, 0.0], [0.0, 0.0, 35.0]], "adsorbate": ["Hf 2.98 -0.89 0.58", "C 1.45 -2.35 -0.76", "C 1.28 -2.76 0.59", "C 0.05 -2.63 1.43", "C 2.51 -3.33 1.00", "C 3.43 -3.27 -0.07", "C 2.77 -2.66 -1.17", "H 0.69 -1.86 -1.36", "H -0.33 -3.61 1.72", "H -0.74 -2.12 0.89", "H 0.25 -2.07 2.35", "H 2.72 -3.74 1.98", "H 4.45 -3.63 -0.07", "H 3.19 -2.47 -2.14", "C 4.61 1.04 0.95", "C 5.41 -0.13 0.81", "C 6.36 -0.66 1.83", "C 5.21 -0.60 -0.51", "C 4.29 0.26 -1.17", "C 3.94 1.29 -0.26", "H 4.53 1.64 1.85", "H 7.35 -0.23 1.66", "H 6.46 -1.74 1.76", "H 6.04 -0.39 2.84", "H 5.66 -1.48 -0.93", "H 3.95 0.16 -2.19", "H 3.27 2.11 -0.46", "C 3.27 -1.14 2.79", "H 3.49 -0.17 3.27", "H 2.36 -1.53 3.24", "H 4.08 -1.82 3.08", "C 1.13 1.37 1.62", "O 1.32 0.21 0.82", "H 1.39 1.15 2.66", "H 0.09 1.68 1.57", "H 1.75 2.20 1.27"], "nearest_atoms_of_the_slab": ["H 0.00 0.00 0.00", "H 7.81 -1.86 -0.47", "O 7.47 -2.77 -0.34", "H 0.01 -4.15 -0.74", "H 6.31 1.59 -1.05", "O 2.32 4.05 -1.65", "O -0.82 0.02 -0.60", "O 1.98 1.70 -2.80", "O 6.31 -4.78 -1.53", "O 1.99 -3.54 -4.32", "O -0.75 -4.76 -0.75", "O 1.70 -0.90 -3.87", "O 0.13 2.44 -1.17", "O 7.17 -2.76 -2.98", "Si 1.21 3.03 -2.22", "H -2.58 -0.49 -0.61", "O 8.55 -0.43 -0.96", "Si 7.50 -3.69 -1.65", "O 4.14 1.56 -4.92", "O -1.24 -3.69 -3.12", "Si 1.18 0.66 -3.77", "O -0.33 0.70 -3.17", "O 7.21 1.92 -1.18", "Si 1.31 -2.15 -4.86", "Si -0.84 1.22 -1.68", "Si 3.40 4.84 -2.58", "O 4.77 -6.81 -1.58", "O 2.96 -5.86 -3.26"]}}, "orbital_levels_from_the_vacuum_eV": {"about": "A thin slab's edges differ from a thick crystal's, and may be those of either face. An empty level within 1.2 eV of the vacuum is left out.", "r²SCAN+rVV10": {"clean_slab_over_the_whole_zone": {"highest_filled": -8.15, "lowest_empty": -1.94}, "free_adsorbate": {"highest_filled": -5.34}, "with_the_adsorbate_on_the_mesh": {"highest_filled": -6.1, "lowest_empty": -1.85, "shares_of_those_on_the_adsorbate": [0.97, 0.97]}}, "HSE06": {"clean_slab_over_the_whole_zone": {"highest_filled": -9.09, "lowest_empty": -1.75}, "free_adsorbate": {"highest_filled": -5.83}, "with_the_adsorbate_on_the_mesh": {"highest_filled": -6.55, "lowest_empty": -1.46, "shares_of_those_on_the_adsorbate": [0.97, 0.97]}}}, "runs_below": "They are those on the slab with its adsorbate, and any that ran out of memory. The references' had like inputs, and are left out with their warnings. The first steps were stopped after six on purpose, which the DFT code can call a failure.", "run_times": ["relaxations with a learned potential, and not DFT (137 atoms): 68 s on one shared H100.", "search for poses with the learned potential PET-MAD-S 1.6.0 and D3, 2 runs (137 atoms): 2,089 to 2,687 s each on 16 vCPUs (AMD EPYC).", "r²SCAN+rVV10 first steps from several poses in the DFT code, 4 runs (137 atoms): 271 to 549 s each on 8 vCPUs (AMD EPYC).", "r²SCAN+rVV10 relaxation, 4 runs (137 atoms): 202 to 377 s each on 8 vCPUs (AMD EPYC).", "run in the DFT code that needed more memory, 3 runs: 181 to 202 s each on 8 vCPUs (AMD EPYC).", "r²SCAN+rVV10 single point, 3 runs (137 atoms): 131 to 176 s each on 16 vCPUs (AMD EPYC).", "rev-vdW-DF2 and RPBE single points (137 atoms): 55 s on 8 vCPUs (AMD EPYC).", "HSE06 single point (137 atoms): 14 s on one H200.", "ωB97M-V single point (137 atoms): 29 s on one H200."]}